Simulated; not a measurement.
{"formula": "V6Mo5Sb", "space_group": "Immm", "property": "orbital make-up of the electronic states", "method": {"name": "r²SCAN, with Löwdin's projections of the states", "program": "our DFT code", "known_error": "In our tests on 61 crystals, our DFT code and VASP agreed within 0.05 eV on a centre and 1 point on a share nine times in ten, but another choice of orbitals often changes a share by 10 to 60% of itself, and typically moves a centre by 0.1 eV, or by 0.3 for an early metal's d and 0.7 for a metal's p."}, "notes": ["Our DFT code projects the states on free atoms' orbitals, made orthogonal by Löwdin's method, and our own script averages over energy, so counts and shares are approximate.", "A shell's centre is the mean energy of the middle 80% of its filled states, over all its element's atoms, and its marks are the means around their 10% and 90% points. Its count includes its share of the bonds, so a formally empty shell has one too.", "Energies are from the Fermi level, and states are counted down to −17 eV. A shell may have gaps between its marks, so its centre is a mean and needn't be a level. Weight in a distant band can pull a mark far out, and the centre too.", "Densities of states are of both spins, and are converged to about 5%, except beside narrow peaks and in dips. Those at the Fermi level are averaged over about 0.1 eV, so beside a steep edge they take in its tail.", "The rest of the states lies in shells that aren't named, such as most elements' outer s, or in no orbital, as between the atoms. Most metals' empty p shells aren't projected on, so their neighbours' counts and shares take in part of that weight.", "These states are calculated without spin–orbit coupling, which would split Sb 5p."], "values": {"filled_shells": {"V 3d": {"electrons_per_atom": 3.9, "centre_eV": -1.81, "lower_mark_eV": -3.8, "upper_mark_eV": -0.4}, "Mo 4d": {"electrons_per_atom": 5.4, "centre_eV": -2.29, "lower_mark_eV": -4.0, "upper_mark_eV": -0.7}, "Sb 5s": {"electrons_per_atom": 1.4, "centre_eV": -11.18, "lower_mark_eV": -11.6, "upper_mark_eV": -6.5}, "Sb 5p": {"electrons_per_atom": 3.6, "centre_eV": -4.82, "lower_mark_eV": -6.2, "upper_mark_eV": -1.8}}, "states_at_the_fermi_level_per_eV_per_atom": 0.6, "mean_states_per_eV_per_atom_in_ranges_from_the_fermi_level": {"−1.5 to 0 eV": 1.09, "−0.3 to 0 eV": 0.74, "0 to 0.3 eV": 0.58, "0 to 1.5 eV": 0.74}, "shares_at_the_fermi_level_percent": {"V 3d": 54, "Mo 4d": 23, "Sb 5p": 3, "the rest": 19}, "states_at_the_fermi_level_per_eV_per_atom_of_its_element": {"V 3d": 0.65, "Mo 4d": 0.33, "Sb 5s": 0.029, "Sb 5p": 0.23}}, "structure": {"cell": {"a": 4.363, "b": 6.191, "c": 13.065}, "sites": [["V", "4g", 0, 0.2311, 0], ["V", "8l", 0, 0.2559, 0.3281], ["Mo", "2b", 0, 0.5, 0.5], ["Mo", "4i", 0, 0, 0.1689], ["Mo", "4j", 0.5, 0, 0.3381], ["Sb", "2c", 0.5, 0.5, 0]], "relaxed_in": "r²SCAN", "starting_structure": "a calculated one from the Alexandria database"}, "ground_state": {"method": "r²SCAN", "program": "our DFT code", "energy_above_hull_meV_per_atom": 48, "magnetic_order": "none"}, "notes_on_the_results": {"notes": ["Within 1.5 eV of the Fermi level the density of states, per eV and atom and averaged over about 0.1 eV, is highest (1.38) at −0.85 eV. Within 1.5 eV of the Fermi level it is lowest (0.53) at +0.95 eV."]}, "run_times": {"this_property": ["Our DFT code, r²SCAN single point with density of states (12 atoms, 9×9×9 k-mesh, 16×16×16 k-mesh for the density of states): 88 s on 16 vCPUs (AMD EPYC)."]}}